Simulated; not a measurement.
{"formula": "HfV2", "space_group": "I4_1/amd", "property": "the elastic constants, and the bulk, shear and Young's moduli, in a hybrid", "method": {"name": "small strains in a hybrid, starting from the crystal as relaxed in r²SCANh", "program": "dft", "run_in": "r²SCANh", "in_general": "The crystal is strained slightly along each independent direction, in the hybrid that relaxed it and its own magnetic order. Each cell's atoms are relaxed on a coarse k-mesh, and r²SCAN's change of stress on a fine one corrects for that, except in a magnetic or correlated insulator, or where a strain nearly closes r²SCAN's gap. The moduli are Hill's means at 0 K. The DFT code relaxes the crystal and each strained cell's atoms, and gives the stresses. Our own scripts combine them and fit the constants."}, "caution": "Some of these results are doubtful; see the notes after them.", "values": {"bulk_modulus_in_GPa": 123, "shear_modulus_in_GPa": 59, "Young's_modulus_in_GPa": 154}, "structure": {"origin_choice": 2, "cell": {"a": 5.561, "c": 6.682}, "sites": [["Hf", "4a", 0, 0.75, 0.125], ["V", "8d", 0, 0, 0.5]], "relaxed_in": "r²SCANh", "starting_structure": "a measured one from the Crystallography Open Database"}, "notes_on_the_results": {"notes": ["The DFT code strained the relaxed crystal in r²SCANh. Its largest moment is 1.60 μB. Its stresses are corrected for a coarse k-mesh by runs of r²SCAN. r²SCAN has next to no gap there, so that correction is rough. With unscreened exchange a metal's shear constants may be further off. HSE06 is poor for d metals. In a magnetic alloy or element, r²SCANh has several states of the d orbitals, and one of lower symmetry may lie below this one. In our tests in HSE06 one did in four of eight such metals, by 0.04 to 0.21 eV per atom.", "Elastic constants in GPa (atoms relaxed under strains of about 2%, x along a and y in the plane of a and b): C₁₁ = 202, C₁₂ = 66.9, C₁₃ = 90.8, C₃₃ = 214, C₄₄ = 50.1, C₆₆ = 78.6.", "A polycrystal, by Hill's mean: bulk modulus 123 GPa, shear modulus 59.4 GPa, Young's modulus 154 GPa, Poisson's ratio 0.29.", "With 32 k-points on the coarse mesh in place of 27, the bulk and shear moduli are 122 and 59.4 GPa, and single strains' stiffnesses move by up to 4%.", "Held at the hybrid's lattice and not its own, and with its atoms relaxed, r²SCAN gives a bulk modulus of 114 GPa and a shear modulus of 46.6 GPa."], "on_the_method": {"caveats": ["The DFT code strained the relaxed crystal in r²SCANh. Its largest moment is 1.60 μB. Its stresses are corrected for a coarse k-mesh by runs of r²SCAN.", "With 32 k-points on the coarse mesh in place of 27, the bulk and shear moduli are 122 and 59.4 GPa, and single strains' stiffnesses move by up to 4%.", "r²SCAN has next to no gap there, so that correction is rough. With unscreened exchange a metal's shear constants may be further off. HSE06 is poor for d metals. In a magnetic alloy or element, r²SCANh has several states of the d orbitals, and one of lower symmetry may lie below this one. In our tests in HSE06 one did in four of eight such metals, by 0.04 to 0.21 eV per atom."]}}, "run_times": {"this_calculation": ["r²SCAN relaxation in a fixed cell for the elastic constants, 5 runs (12 atoms, 1,089 k-points, spin-polarised): from 4.0 min (4 steps) to 16 min (5 steps) on 16 vCPUs (AMD EPYC), summing to 44 min.", "r²SCANh relaxation in a fixed cell for the elastic constants, 5 runs (12 atoms, 3×3×3 k-mesh, spin-polarised): from 3.0 min (3 steps) to 14 min (6 steps) on 16 vCPUs, summing to 45 min.", "r²SCAN single point for the elastic constants, 9 runs (12 atoms, spin-polarised): from 21 s (3×3×3 k-mesh) to 44 s (32 k-points) on 4 vCPUs (AMD EPYC), summing to 4.7 min.", "r²SCAN single point for the elastic constants, 5 runs (12 atoms, 1,089 k-points, spin-polarised): 1.7 to 4.3 min each on 16 vCPUs, summing to 14 min.", "r²SCANh single point for the elastic constants, 4 runs (12 atoms, 32 k-points, spin-polarised): 3.6 to 6.6 min each on 16 vCPUs (Intel Xeon), summing to 22 min.", "Together these used 34 vCPU-hours."]}}